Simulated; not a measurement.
{"formula": "Ca2YSbO6", "space_group": "R3", "property": "refractive index and optical absorption", "method": {"name": "r²SCAN by independent particles, moved to HSE06's gap, without excitons, local fields, phonons or spin–orbit coupling", "program": "dft", "known_error": "In our tests on 54 crystals with direct gaps over 1.2 eV, it missed the refractive index measured below the gap by 3% on average, while Abbe numbers were about a quarter too high, and absorption near the edge was often only half the measured."}, "notes": ["If p, d or f levels of Sb form a band edge, spin–orbit coupling mixes them, which can shrink the spread between polarisations.", "The remaining notes are on the crystal's structure and ground state.", "The gap in r²SCAN is typically 20 to 30% too narrow, by our tests."], "values": {"refractive_index_at_long_wavelengths": 1.86, "electronic_permittivity": 3.44, "refractive_index_at_589_nm": 1.88, "refractive_index_at_589_nm_by_polarisation": {"across c": 1.89, "along c": 1.87}, "birefringence_at_long_wavelengths": 0.025, "birefringence_at_589_nm": 0.025, "abbe_number": 46, "onset_of_direct_absorption_at_1_per_μm_eV": 5.91, "onset_above_band_gap_eV": 0.28, "onset_of_direct_absorption_at_10_per_μm_eV": 6.27, "direct_absorption_at_589_nm_per_μm": 0, "efficiency_of_an_ideal_solar_cell_0.5_μm_thick_by_direct_absorption_percent": 0.0}, "structure": {"cell": {"a": 5.688, "c": 14.411}, "sites": [["Ca", "3a", 0, 0, 0], ["Ca", "3a", 0, 0, 0.4979], ["Y", "3a", 0, 0, 0.2253], ["Sb", "3a", 0, 0, 0.7195], ["O", "9b", 0.0085, 0.4051, 0.4576], ["O", "9b", 0.0816, 0.711, 0.2993]], "relaxed_in": "r²SCAN", "starting_structure": "a calculated one from the Alexandria database"}, "ground_state": {"method": "r²SCAN", "program": "dft", "energy_above_hull_meV_per_atom": 22, "magnetic_order": "none"}, "notes_on_the_results": {"notes": ["Every transition is moved up by 1.01 eV, which makes the least direct gap 5.88 eV, as in HSE06. The band gap in HSE06 is 5.63 eV, and without phonons nothing is absorbed between the two.", "The transition across r²SCAN's least direct gap, at Γ, is allowed: its Kane energy 2|p|²/m is 2.57 eV, as a mean over polarisations (1.1 across c and 5.6 along c). That is summed over the 3 transitions within about 0.03 eV of the lowest.", "Some polarisation reaches 1 per μm at 5.88 eV, and at 5.98 eV all of them do, a spread of 0.09 eV. By axis, it is first reached at 5.98 eV across c and 5.88 eV along c.", "Up to 13 eV, the mean ε₂, smoothed by 0.1 eV, has peaks of 2.6 at 6.8 eV and 5.7 at 9.8 eV.", "The onsets share the error of HSE06's gap. In our tests on crystals other than halides to which it gave 4 to 6 eV, HSE06 missed 14 measured band gaps by 0.4 eV on average, nearly always too narrow, and 28 edges of absorption by as much, either way.", "The remaining notes are on the crystal's structure and ground state.", "The crystal lies 22 meV per atom above another structure of this formula, one from our own calculations in space group P2_1/c."]}, "run_times": {"this_property": ["HSE06 single point with band energies (10 atoms, 50 k-points, bands at 2 k-points): 14 s on 16 vCPUs (AMD EPYC).", "r²SCAN single point with independent-particle optics (10 atoms, 5×5×5 k-mesh, 86 bands, k·p interpolation between the k-points): 36 s on 4 vCPUs (AMD EPYC).", "r²SCAN single point with independent-particle optics (10 atoms, 5×5×5 k-mesh, 1 k-point for the optics, 35 empty bands): 14 s on 4 vCPUs (AMD EPYC).", "Together these used 7.1 vCPU-minutes."]}}